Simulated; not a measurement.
{"formula": "NiB", "space_group": "Cmcm", "property": "core-level shift in X-ray photoemission", "of": {"line": "Ni 2p", "reference": "NiAl, in space group 221"}, "method": {"name": "r²SCAN without spin–orbit coupling, with a core electron lifted to the Fermi level on one atom in a supercell of 64 atoms, and the valence electrons relaxed (ΔSCF). Our own script subtracts the reference crystal's result", "program": "VASP 6.6.1", "known_error": "In our tests on 43 lines of metals it missed the measured shifts by 0.3 eV on average, and Pd's and Pt's in intermetallics were about 0.6 too high."}, "notes": ["A positive shift is a higher binding energy than the reference's. The initial-state part is from the level's depth in the ground state, and the screening part is positive where the hole is screened less well than in the reference. Satellites, vibrations and surfaces are left out.", "The level's depth is from the crystal's own cell, and the screening part from two runs of the supercell with the same settings, with the hole and without. There the hole's atom is a species of its own, and the others may have softer PAW files.", "The reference was calculated at its measured structure."], "structure": {"cell": {"a": 2.917, "b": 7.308, "c": 2.964}, "sites": [["Ni", "4c", 0, 0.1467, 0.25], ["B", "4c", 0, 0.432, 0.25]], "relaxed_in": "r²SCAN", "starting_structure": "a measured one from the Crystallography Open Database"}, "values": {"binding_energy_from_the_fermi_level_eV": 853.46, "binding_energy_shift_eV": 0.66, "initial_state_part_eV": 0.74, "screening_part_eV": -0.09, "counted_from": "the Fermi level", "reference_counted_from": "the Fermi level"}, "ground_state": {"method": "r²SCAN", "program": "our DFT code", "energy_above_hull_meV_per_atom": 2, "magnetic_order": "none"}, "run_times": {"this_property": ["VASP, r²SCAN ground state with its core levels, 2 runs: 33 s (2 atoms, 8,788 k-points) and 78 s (4 atoms, 6,600 k-points) on 16 vCPUs.", "VASP, r²SCAN ΔSCF core-level binding energy from a ground state and a core-hole run, 2 runs (4×4×4 k-mesh): 3.7 min (32 atoms) and 32 min (64 atoms) on 16 vCPUs (AMD EPYC).", "Together these used 10 vCPU-hours.", "Its runs, timed or not, include those on its reference."]}}